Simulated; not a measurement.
{"material": "amorphous Sc₂Ti₂O₇ on monolayer MoS₂", "family": "amorphous insulators on monolayer channels", "design": {"channel": "MoS2", "host": "Ti", "guest": "Sc", "share": 0.5, "nitrogen": 0}, "what": "one cell of amorphous Sc₂Ti₂O₇", "formula": "Sc20Ti20O70", "method": "Quenched from the melt with the learned potential PET-MAD, which also gave the vibrations, and relaxed with its cell in r²SCAN (our DFT code). The gap with vibrations is from one snapshot, so its difference from the gap at rest is noisy. A gap is at Γ. It passes over one filled level for every 20 anions, and up to as many empty ones that are spread over fewer than ten atoms. The optical permittivity is from r²SCAN in VASP.", "check_against_measurements": {"summary": "This method failed its check, against 20 barriers for holes by photoemission on MoS₂ and WS₂ of one or more layers. A change of insulator was 1.31 eV off (root mean square), where 0.5 was allowed and predicting no change gives 1.28. The values were 1.0 eV off, and the worst, one each of TiO₂ and ZnO, 2.5 eV. Three changes of channel on silica were 0.95 eV off, against 0.57. Six conduction edges by internal photoemission were from 0.4 eV too low to 1.4 eV too high. These figures are from before hydrogen was tethered to the anions in the melt. The channel's gap, which the barrier for electrons subtracts, is unchecked, as are the density, the permittivity and the bonds.", "properties": {}}, "caveats": ["By our own rule, a cell is partly crystallised if its cations' strongest Bragg peak is over half a perfect crystal's. Glassy ones have 0.15 to 0.4 of it, and some lie between.", "The hybrid's gaps of these glasses can miss those of real films by about 2 eV either way. Silica's is 9.9 eV against a measured 8.9 (Afanas'ev and Stesmans, 2000)."], "quench_ps": 14.4, "partly_crystallised": false, "density_g_cm3": 3.539, "optical_permittivity_zz": 4.456, "gap_ev": {"r2scan": 3.778, "hse06": 5.0, "dielectric_dependent_pbe0": 5.516, "dielectric_dependent_pbe0_with_vibrations": 5.064}, "cations": {"Sc": {"anions_around": 5.85, "median_bond_angstrom": 2.109}, "Ti": {"anions_around": 5.35, "median_bond_angstrom": 1.912}}, "largest_force_left_ev_angstrom": 0.035, "structure_from_learned_potential": {"lattice_angstrom": [[11.209, 0.0, 0.0], [0.0, 11.209, 0.0], [0.0, 0.0, 11.209]], "sites_fractional": [["O", 0.6868, 0.0613, 0.9815], ["O", 0.3642, 0.7462, 0.8975], ["O", 0.1011, 0.6848, 0.6979], ["O", 0.4218, 0.5552, 0.0535], ["O", 0.7791, 0.8302, 0.0091], ["Sc", 0.1828, 0.2277, 0.6746], ["O", 0.6333, 0.9045, 0.1895], ["O", 0.3193, 0.8116, 0.1583], ["O", 0.8332, 0.4837, 0.4114], ["Ti", 0.197, 0.3675, 0.1845], ["O", 0.1311, 0.9076, 0.9249], ["Sc", 0.9478, 0.8774, 0.9762], ["O", 0.7404, 0.6342, 0.1939], ["O", 0.4184, 0.0254, 0.6625], ["Sc", 0.8069, 0.1131, 0.8617], ["O", 0.8678, 0.7311, 0.605], ["Sc", 0.6779, 0.3299, 0.3116], ["Ti", 0.7047, 0.574, 0.4689], ["Sc", 0.9912, 0.3986, 0.4742], ["Ti", 0.1267, 0.5849, 0.313], ["Sc", 0.9333, 0.627, 0.7591], ["O", 0.5682, 0.3617, 0.6825], ["O", 0.4442, 0.0619, 0.2206], ["Sc", 0.8067, 0.8545, 0.474], ["O", 0.3391, 0.327, 0.0887], ["O", 0.0815, 0.9125, 0.579], ["O", 0.016, 0.8598, 0.1373], ["O", 0.1631, 0.7474, 0.3512], ["O", 0.2686, 0.8521, 0.7325], ["O", 0.5597, 0.0862, 0.4806], ["O", 0.0954, 0.4003, 0.0694], ["Sc", 0.3448, 0.7983, 0.3449], ["O", 0.951, 0.8107, 0.3849], ["O", 0.6761, 0.1354, 0.7154], ["O", 0.8564, 0.5091, 0.0409], ["O", 0.6016, 0.8723, 0.8456], ["Ti", 0.6315, 0.9161, 0.0089], ["Ti", 0.1217, 0.0683, 0.9199], ["Ti", 0.707, 0.099, 0.5585], ["O", 0.9335, 0.1694, 0.7331], ["Ti", 0.0536, 0.5548, 0.0059], ["O", 0.48, 0.6789, 0.2628], ["O", 0.5071, 0.8861, 0.3845], ["O", 0.8706, 0.0296, 0.5454], ["O", 0.8461, 0.4611, 0.6938], ["Ti", 0.4201, 0.4131, 0.6278], ["O", 0.1364, 0.0585, 0.7421], ["Sc", 0.4992, 0.1905, 0.7489], ["Ti", 0.625, 0.7426, 0.2404], ["O", 0.7552, 0.2303, 0.4669], ["O", 0.1838, 0.2358, 0.871], ["O", 0.6751, 0.161, 0.2592], ["O", 0.8873, 0.9445, 0.789], ["Ti", 0.1349, 0.1263, 0.3707], ["Sc", 0.6822, 0.4826, 0.7562], ["O", 0.4914, 0.7936, 0.6553], ["Ti", 0.3249, 0.2205, 0.9519], ["Ti", 0.4865, 0.4142, 0.0293], ["Sc", 0.6667, 0.7724, 0.7091], ["O", 0.02, 0.4901, 0.8558], ["O", 0.2439, 0.0916, 0.0433], ["O", 0.4615, 0.3109, 0.9], ["Ti", 0.5921, 0.0284, 0.3016], ["Ti", 0.3335, 0.9844, 0.1412], ["O", 0.369, 0.5472, 0.6969], ["Ti", 0.0663, 0.8779, 0.2796], ["O", 0.0277, 0.6161, 0.1835], ["O", 0.8168, 0.3474, 0.1991], ["O", 0.0062, 0.0338, 0.3091], ["Ti", 0.7543, 0.3789, 0.0399], ["Sc", 0.339, 0.704, 0.6277], ["O", 0.3895, 0.3992, 0.4737], ["O", 0.7515, 0.6498, 0.82], ["Sc", 0.174, 0.7447, 0.8576], ["O", 0.1996, 0.2285, 0.2679], ["O", 0.3537, 0.6522, 0.4581], ["O", 0.3221, 0.8776, 0.5108], ["Sc", 0.8586, 0.1265, 0.3533], ["Sc", 0.9521, 0.349, 0.7763], ["Ti", 0.9718, 0.0174, 0.6766], ["Sc", 0.4192, 0.5266, 0.3583], ["Sc", 0.0401, 0.7358, 0.5318], ["Sc", 0.4247, 0.9111, 0.8278], ["O", 0.3496, 0.2759, 0.6848], ["O", 0.8123, 0.2932, 0.9136], ["O", 0.1916, 0.6217, 0.9911], ["O", 0.2219, 0.9727, 0.2853], ["Sc", 0.8856, 0.5147, 0.2293], ["O", 0.7452, 0.9881, 0.3739], ["O", 0.9849, 0.707, 0.9184], ["Ti", 0.4107, 0.7216, 0.0474], ["O", 0.0076, 0.2236, 0.4197], ["O", 0.0676, 0.5685, 0.4687], ["O", 0.642, 0.4744, 0.9467], ["O", 0.2074, 0.1172, 0.5239], ["Sc", 0.7372, 0.6544, 0.0034], ["O", 0.971, 0.0742, 0.9669], ["O", 0.4502, 0.9245, 0.0195], ["O", 0.6677, 0.9159, 0.5908], ["O", 0.5989, 0.3663, 0.1397], ["Ti", 0.4989, 0.9307, 0.5459], ["O", 0.4005, 0.0983, 0.8717], ["O", 0.2644, 0.5067, 0.2574], ["Ti", 0.2343, 0.9664, 0.6154], ["O", 0.6428, 0.5959, 0.6173], ["O", 0.6948, 0.7227, 0.4024], ["O", 0.5985, 0.4832, 0.3875], ["O", 0.0524, 0.4266, 0.3012], ["O", 0.5786, 0.7294, 0.0564], ["O", 0.0685, 0.3521, 0.6338]]}, "structure_after_r2scan": {"lattice_angstrom": [[11.111, 0.337, 0.012], [0.337, 11.299, -0.062], [0.012, -0.062, 11.134]], "sites_fractional": [["O", 0.6652, 0.0814, 0.9763], ["O", 0.3759, 0.746, 0.897], ["O", 0.0756, 0.6814, 0.723], ["O", 0.4217, 0.5604, 0.0535], ["O", 0.7799, 0.8575, 0.0063], ["Sc", 0.1984, 0.2114, 0.6711], ["O", 0.6352, 0.9179, 0.1882], ["O", 0.3226, 0.8195, 0.1484], ["O", 0.8627, 0.5096, 0.4325], ["Ti", 0.1978, 0.3596, 0.1961], ["O", 0.1334, 0.8983, 0.9197], ["Sc", 0.9522, 0.8764, 0.9776], ["O", 0.7638, 0.6651, 0.2009], ["O", 0.3954, 0.0141, 0.6566], ["Sc", 0.8029, 0.1147, 0.8679], ["O", 0.8493, 0.7278, 0.6096], ["Sc", 0.6348, 0.3307, 0.3334], ["Ti", 0.7215, 0.5952, 0.4756], ["Sc", 0.0084, 0.4024, 0.483], ["Ti", 0.1343, 0.584, 0.3168], ["Sc", 0.9226, 0.6114, 0.7802], ["O", 0.57, 0.3613, 0.6804], ["O", 0.4288, 0.0626, 0.2248], ["Sc", 0.8084, 0.8704, 0.4714], ["O", 0.3399, 0.3193, 0.0914], ["O", 0.0762, 0.897, 0.5862], ["O", 0.0146, 0.8522, 0.1411], ["O", 0.1749, 0.7412, 0.327], ["O", 0.2729, 0.8235, 0.716], ["O", 0.5462, 0.089, 0.4813], ["O", 0.0988, 0.3947, 0.0774], ["Sc", 0.3493, 0.7971, 0.3324], ["O", 0.959, 0.8056, 0.3957], ["O", 0.6729, 0.1383, 0.7164], ["O", 0.8362, 0.4976, 0.0575], ["O", 0.5998, 0.8865, 0.8407], ["Ti", 0.6248, 0.9344, 0.0041], ["Ti", 0.1172, 0.0626, 0.9166], ["Ti", 0.7021, 0.1032, 0.5548], ["O", 0.9369, 0.1628, 0.7475], ["Ti", 0.0551, 0.5538, 0.0188], ["O", 0.4904, 0.6902, 0.2407], ["O", 0.5104, 0.8867, 0.3779], ["O", 0.865, 0.0305, 0.5594], ["O", 0.8479, 0.4505, 0.7161], ["Ti", 0.4389, 0.4004, 0.5901], ["O", 0.1452, 0.0464, 0.7415], ["Sc", 0.498, 0.2028, 0.7555], ["Ti", 0.6345, 0.7619, 0.2457], ["O", 0.7374, 0.2361, 0.4661], ["O", 0.1654, 0.2366, 0.8628], ["O", 0.6482, 0.17, 0.2539], ["O", 0.8891, 0.9409, 0.7939], ["Ti", 0.1186, 0.1222, 0.3681], ["Sc", 0.6779, 0.4825, 0.7618], ["O", 0.5036, 0.796, 0.6499], ["Ti", 0.3092, 0.2271, 0.949], ["Ti", 0.4776, 0.4131, 0.0285], ["Sc", 0.6765, 0.7753, 0.7085], ["O", 0.0189, 0.4835, 0.8712], ["O", 0.2315, 0.0946, 0.0386], ["O", 0.4313, 0.3198, 0.8881], ["Ti", 0.5814, 0.0387, 0.304], ["Ti", 0.3241, 0.9888, 0.1394], ["O", 0.3719, 0.5316, 0.6572], ["Ti", 0.0623, 0.8762, 0.2839], ["O", 0.0213, 0.6036, 0.1897], ["O", 0.8045, 0.3361, 0.2238], ["O", 0.9892, 0.0356, 0.3094], ["Ti", 0.7476, 0.3701, 0.0546], ["Sc", 0.3705, 0.6965, 0.6038], ["O", 0.4704, 0.3828, 0.4247], ["O", 0.7383, 0.6452, 0.8319], ["Sc", 0.1911, 0.7358, 0.8529], ["O", 0.1972, 0.2178, 0.2718], ["O", 0.3797, 0.6438, 0.4332], ["O", 0.3256, 0.8645, 0.5012], ["Sc", 0.8441, 0.1564, 0.33], ["Sc", 0.9679, 0.336, 0.7948], ["Ti", 0.9722, 0.0123, 0.6822], ["Sc", 0.4489, 0.5314, 0.3157], ["Sc", 0.0274, 0.725, 0.554], ["Sc", 0.4211, 0.9094, 0.8221], ["O", 0.3619, 0.271, 0.6443], ["O", 0.827, 0.2823, 0.9373], ["O", 0.1875, 0.6187, 0.9872], ["O", 0.2102, 0.97, 0.2831], ["Sc", 0.8818, 0.5041, 0.2432], ["O", 0.7438, 0.0102, 0.378], ["O", 0.9492, 0.6913, 0.9495], ["Ti", 0.4301, 0.7269, 0.0494], ["O", 0.9917, 0.2316, 0.413], ["O", 0.0958, 0.5705, 0.4791], ["O", 0.6282, 0.4334, 0.9416], ["O", 0.189, 0.1005, 0.5198], ["Sc", 0.7673, 0.6777, 0.0138], ["O", 0.9693, 0.0665, 0.9764], ["O", 0.4449, 0.9364, 0.0138], ["O", 0.6653, 0.9244, 0.59], ["O", 0.5761, 0.3873, 0.1592], ["Ti", 0.4987, 0.9335, 0.5406], ["O", 0.3889, 0.1069, 0.8618], ["O", 0.2722, 0.4965, 0.2618], ["Ti", 0.2314, 0.9492, 0.6103], ["O", 0.6428, 0.5952, 0.6192], ["O", 0.6986, 0.7432, 0.4082], ["O", 0.6358, 0.5159, 0.3672], ["O", 0.0625, 0.4243, 0.3098], ["O", 0.5937, 0.7419, 0.049], ["O", 0.0764, 0.3376, 0.6398]]}, "run_times": ["r²SCAN and HSE06 on the channel in our DFT code, 2 runs (3 to 12 atoms): 8 to 30 s each on 16 vCPUs (AMD EPYC, Intel Xeon).", "melt, quench and vibrations of the glass with PET-MAD, 6 runs (110 atoms): 2,311 to 3,301 s each on 4 vCPUs (AMD EPYC).", "r²SCAN relaxation of the glass in our DFT code, 6 runs (110 atoms): 186 to 826 s each on 16 vCPUs (AMD EPYC, Intel Xeon).", "levels of the glass in our DFT code, once with HSE06 and twice with dielectric-dependent PBE0, 6 runs (110 atoms): 238 to 871 s each on 16 vCPUs (AMD EPYC, Intel Xeon).", "melt and quench of the film with PET-MAD, 16 runs (133 atoms): 945 to 2,440 s each on 4 vCPUs (AMD EPYC, Intel Xeon).", "relaxation of the sheet on the film with PET-MAD and D3, 16 runs (169 atoms): 344 to 1,598 s each on 4 vCPUs (AMD EPYC, Intel Xeon).", "r²SCAN+rVV10 relaxation of the stack in our DFT code, 16 runs (169 atoms): 71 to 302 s each on 16 vCPUs (AMD EPYC, Intel Xeon)."]}